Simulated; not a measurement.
{"formula": "W1.25Nb3.75Si3", "space_group": "I4/mcm", "property": "random alloy", "of": {"alloy": "(W1-xNbx)5Si3", "x": 0.75}, "method": {"name": "r²SCAN on a special quasirandom cell of 64 atoms, at 0 K and without the entropy of mixing", "program": "The DFT code, and icet 4.0 for the arrangement", "known_error": "We have no test on such alloys, and in our tests on eight alloys of two metals, the mixing energy missed the measured or fitted one by 17 meV per atom on average, and by 48 in Cu–Au."}, "notes": ["Neither end member was found to have moments, and the cell was calculated without spin.", "W is spread evenly over 2 kinds of site, though real atoms may prefer one.", "The formation energy is relative to bcc Nb, bcc W and diamond Si."], "structure": {"cell": {"a": 9.922, "c": 5.044}, "sites": [[{"W": 0.25, "Nb": 0.75}, "4b", 0, 0.5, 0.25], [{"W": 0.25, "Nb": 0.75}, "16k", 0.0757, 0.2209, 0], ["Si", "4a", 0, 0, 0.25], ["Si", "8h", 0.1659, 0.6659, 0]], "relaxed_in": "r²SCAN", "starting_structure": "one between the relaxed W5Si3 and Nb5Si3, both begun in the structure of W5Si3, which is a calculated one from the Materials Project"}, "values": {"mixing_energy_meV_per_atom": -3.4, "interaction_parameter_eV_per_shared_site": -0.029, "formation_energy_eV_per_atom": -0.563, "density_g_per_cm3": 8.86, "volume_Å3_per_atom": 15.52, "volume_above_vegards_law_percent": -0.2}, "ground_state": {"method": "r²SCAN", "program": "dft", "energy_above_hull_meV_per_atom": 43}, "notes_on_the_results": {"notes": ["Among measured and predicted phases the hull is of Nb4WSi3 (I4/mcm) and Nb2W3Si3 (I4/m), and lies 46 meV per atom below the end members in this structure, from which the mixing energy is taken.", "The mixing energy takes the end members on the cell's own k-points, and would be −3.3 meV per atom with them on their usual meshes. In our tests on small cells of metals, the k-points left errors of up to 4 meV per atom in the mixing energy.", "The structure is the supercell's average, in W5Si3's symmetry, and the atoms lie up to 0.07 Å from its sites. A learned potential took the relaxation's first steps, and DFT finished it."]}, "run_times": {"this_property": ["r²SCAN single point, 5 runs (16 atoms): from 12 s (45 k-points, spin-polarised) to 18 s (160 k-points, light settings) on 4 vCPUs, summing to 76 s.", "r²SCAN relaxation, 2 runs (16 atoms, 4 steps): 20 s (160 k-points) and 30 s (375 k-points) on 4 vCPUs (Intel Xeon 6975P-C).", "r²SCAN single point with band energies (16 atoms, 192 k-points, bands at 129 k-points): 23 s on 4 vCPUs (AMD EPYC 9R45).", "r²SCAN single point with density of states (16 atoms, 81 k-points, 648-point k-mesh for the density of states): 31 s on 4 vCPUs (Intel Xeon Platinum 8259CL).", "r²SCAN+SOC single point with density of states (16 atoms, 81 k-points, 648-point k-mesh for the density of states): 45 s on 4 vCPUs (AMD EPYC 9R45).", "The learned potential PET-MAD, first guess at the structure, which DFT may not use (16 atoms): 12 s on 4 vCPUs (AMD EPYC).", "r²SCAN single point, 5 runs (16 atoms): from 10 s (45 k-points, spin-polarised) to 22 s (160 k-points, spin-polarised, light settings) on 4 vCPUs (AMD EPYC), summing to 88 s.", "r²SCAN single point, 3 runs: from 39 s (16 atoms, 480 k-points) to 3.2 min (64 atoms, 120 k-points) on 16 vCPUs (AMD EPYC), summing to 4.7 min.", "r²SCAN relaxation, 2 runs (5 steps): 10 s (16 atoms, 160 k-points) and 2.8 min (64 atoms, 48 k-points) on 16 vCPUs (AMD EPYC).", "r²SCAN single point with band energies (16 atoms, 160 k-points, bands at 129 k-points): 13 s on 16 vCPUs (AMD EPYC).", "The learned potential PET-MAD, relaxations of the shaken end members, with the choice of their supercell (64 atoms): 39 s on 4 vCPUs (AMD EPYC).", "icet and the learned potential PET-MAD, search for a special quasirandom structure, and its relaxation to start DFT from (64 atoms): 52 s on 4 vCPUs (AMD EPYC).", "Together these used 2.6 vCPU-hours.", "Of these, the runs added for a random alloy's supercell (methods run: r²SCAN, a learned potential) used 2.5 vCPU-hours.", "A calculation may also rest on runs that weren't added for it.", "Its runs, timed or not, include those on its pure end members."]}}